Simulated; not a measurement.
{"formula": "ThN", "space_group": "Fm-3m", "property": "relaxed structure and ground state", "method": {"name": "r²SCAN0", "program": "dft", "in_general": "The crystal is relaxed with density functional theory in a plane-wave PAW code, using r²SCAN0, a hybrid of r²SCAN with a quarter of exact exchange, with spin. DFT starts from a learned potential's guess (PET-MAD or PET-OMat) where that lies near the starting structure, and from the starting structure too where the guess goes far. A few collinear magnetic orders are tried wherever a moment survives, and the relaxation keeps the starting symmetry unless such an order lowers it. All this is at 0 K, for perfectly ordered crystals, without zero-point energy, spin–orbit coupling, a Hubbard U or long-range dispersion forces. Here r²SCAN relaxes each crystal first and searches its magnetic orders. r²SCAN0 then relaxes it again on a coarser k-mesh, and its energy is corrected to the usual mesh by the change that r²SCAN shows between the two. In HSE06, where we tested it, that leaves an error of about 2 meV per atom in an insulator, and up to 20 in a metal. Where both functionals give a crystal no moments and a gap of over 0.15 eV, and r²SCAN shows that the coarser mesh displaces its structure, that is corrected in the same way."}, "notes": ["Thorium has no stable isotope, so this crystal is radioactive.", "r²SCAN0 began from r²SCAN's result, and ran on a coarser k-mesh. Its energy is corrected to the usual mesh by the change that r²SCAN shows between the two, which in a metal leaves it uncertain by 5 to 20 meV per atom."], "structure": {"cell": {"a": 5.15}, "sites": [["Th", "4a", 0, 0, 0], ["N", "4b", 0.5, 0.5, 0.5]], "relaxed_in": "r²SCAN0", "starting_structure": "a measured one from the Crystallography Open Database", "before_relaxation": {"space_group": "Fm-3m", "cell": {"a": 5.15}, "sites": [["Th", "4a", 0, 0, 0], ["N", "4b", 0.5, 0.5, 0.5]]}}, "values": {"volume_Å3_per_atom": 17.08, "density_g_per_cm3": 11.96, "formation_energy_eV_per_atom": -1.757, "band_gap_eV": 0.0, "magnetic_order": "none"}, "measured": ["Measured at an unlisted temperature: a = 5.150 Å (Holleck and Smailos, Journal of Nuclear Materials 91, 237, 1980; COD 1538279). The relaxed volume is the same."], "notes_on_the_results": {"notes": ["Relaxed ThN: space group Fm-3m, 2 atoms in the primitive cell, 17.08 Å³ per atom, 11.96 g/cm³", "Neighbours: Th has 6 N at 2.58 Å and 12 Th at 3.64 Å [ThN₆ octahedron]. N has 6 Th at 2.58 Å.", "Formation energy: −1.757 eV per atom, from fcc Th (space group Fm-3m) and N₂ molecules.", "Magnetism: no moments. No lower state with moments came from a search in r²SCAN.", "r²SCAN had relaxed the crystal to 17.27 Å³ per atom.", "Band gap (r²SCAN0): none, so it is a metal."]}, "run_times": {"this_calculation": ["r²SCAN single point, 6 runs (2 atoms): from 3 s (11×11×11 k-mesh) to 7 s (12×12×12 k-mesh, light settings) on 4 vCPUs, summing to 32 s.", "r²SCAN relaxation, 2 runs (2 atoms): 5 s (14×14×14 k-mesh, 5 steps) and 16 s (18×18×18 k-mesh, 4 steps) on 4 vCPUs (Intel Xeon).", "r²SCAN0 relaxation (2 atoms, 11×11×11 k-mesh, 5 steps): 2.7 min on 16 vCPUs (Intel Xeon).", "Together these used 47 vCPU-minutes."]}}